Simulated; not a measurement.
{"formula": "Dy4Sb3", "space_group": "I-43d", "property": "relaxed structure and formation energy", "method": {"name": "r²SCAN+rVV10", "program": "our DFT code", "known_error": "On compounds with a large volume per atom in our tests, it missed measured formation enthalpies by 0.06 eV per atom and volumes by 1.7% on average. Its competing phases and elements may have used one too. Put on one zero, their energies agreed within 0.13 meV per atom in nine of ten, but about one magnetic run in fifty ended in another state."}, "notes": ["A learned potential took the relaxation's first steps, and DFT finished it. No distortion of lower symmetry was looked for, except any that an order of spins or orbitals brings, so the crystal may be unstable against one.", "The values with spin–orbit coupling rest on a further run, with no atom moved. All the others leave it out. The coupling's change in the states at the Fermi level is from a coarse mesh of k-points, which in our tests left it up to 0.06 per eV per atom off.", "The hull is built from a list of measured and predicted phases of these elements, in the same method. Most of those were relaxed by a learned potential and then loosely by DFT, which in a few left the potential's cell as it was.", "The states at the Fermi level are averaged over about 0.1 eV.", "Our list of phases has no other structure of this formula, so none was compared.", "Dy is calculated as trivalent, with its 4f electrons held in the core, so their moment and levels are left out. Its PAW file is pslibrary's, regenerated with an added f projector that was set by agreement with VASP.", "Its values with spin–orbit coupling are our DFT code's without it, plus the changes that VASP finds in r²SCAN, since our DFT code can't add it with our PAW files that hold 4f electrons in the core."], "structure": {"cell": {"a": 9.115}, "sites": [["Dy", "16c", 0.0721, 0.0721, 0.0721], ["Sb", "12a", 0.375, 0, 0.25]], "relaxed_in": "r²SCAN+rVV10", "before_relaxation": {"source": "a calculated one from the Materials Project", "space_group": "I-43d", "cell": {"a": 9.166}, "sites": [["Dy", "16c", 0.0718, 0.0718, 0.0718], ["Sb", "12a", 0.375, 0, 0.25]]}}, "values": {"formation_energy_eV_per_atom": -1.19, "energy_above_hull_meV_per_atom": 36, "band_gap_eV": 0.0, "states_at_fermi_level_per_eV_per_atom": 0.91, "unenhanced_sommerfeld_coefficient_mJ_per_K2_per_mol_of_atoms": 2.15, "density_g_per_cm3": 8.91, "volume_Å3_per_atom": 27.04, "magnetic_order_without_4f_moments": "none", "formation_energy_with_spin_orbit_eV_per_atom": -1.187, "band_gap_with_spin_orbit_eV": 0.0, "states_at_fermi_level_with_spin_orbit_per_eV_per_atom": 0.93, "dimensions_of_bonding": 3, "is_polar": false, "nearest_neighbours_Å": {"Dy–Sb": 3.05}, "neighbours": {"Dy": "6 Sb (3 at 3.05 and 3 at 3.27 Å) and 3 Dy at 3.50 Å", "Sb": "8 Dy (4 at 3.05 and 4 at 3.27 Å)"}, "lowest_mixture_of_other_formulas": [{"formula": "Dy5Sb3", "space_group": "P6_3/mcm", "share_of_atoms": 0.571, "formation_energy_eV_per_atom": -1.106, "structure_is_from": "the Materials Project"}, {"formula": "DySb", "space_group": "Fm-3m", "share_of_atoms": 0.429, "formation_energy_eV_per_atom": -1.385, "structure_is_from": "the Materials Project"}], "energy_above_that_mixture_meV_per_atom": 36}, "notes_on_the_results": {"notes": ["The formation energy is relative to hcp Dy (with weak ferromagnetic 5d moments in r²SCAN+rVV10; another order or stacking of that metal may lie slightly lower) and rhombohedral Sb.", "The relaxed crystal is itself among the listed phases, one from the Materials Project, and the Materials Project or the COD lists a sample in its space group.", "Formation energies here have false steps from one lanthanide to the next. The energy above the hull mostly cancels these steps. These calculations overstate the lanthanides' contraction. In our r²SCAN tests against measured cells, insulators' volumes were typically 2% too large with Pr or Nd and 1 to 2% too small with Dy to Tm, against 0.5% too large with Y, La or Lu.", "No lower state came from starting with parallel or opposed spins. The first, coarse run had moments, which died in the relaxation.", "In r²SCAN+rVV10 the crystal came out without moments, but a metal with much Dy can have a lower state with weak 5d moments, as the element has. Its formation energy, and any height above the hull, would then be slightly too high."]}, "run_times": {"relaxation_and_ground_state": ["The learned potential PET-OMat, first guess at the structure, which DFT may not use (14 atoms): 9 s on 4 vCPUs (AMD EPYC).", "Our DFT code, r²SCAN+rVV10 single point, 7 runs (14 atoms): from 13 s (5×5×5 k-mesh, light settings) to 48 s (5×5×5 k-mesh, spin-polarised, light settings) on 4 vCPUs (AMD EPYC), summing to 3.3 min.", "Our DFT code, r²SCAN+rVV10 single point, 8 runs (spin-polarised, light settings): from 10 s to 20 s (both of those: 14 atoms, 5×5×5 k-mesh) on 16 vCPUs (AMD EPYC), summing to 2.2 min.", "Our DFT code, r²SCAN+rVV10 relaxation, 2 runs (14 atoms, 5×5×5 k-mesh, spin-polarised, 4 steps): 26 to 35 s each on 16 vCPUs (AMD EPYC).", "Our DFT code, r²SCAN+rVV10 single point with band energies (14 atoms, 5×5×5 k-mesh, bands at 39 k-points): 14 s on 16 vCPUs (AMD EPYC)."]}}